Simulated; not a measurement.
{"formula": "Ag2In2GeSe6", "space_group": "Cc", "property": "a calculation that gave no result", "of": "the paramagnet's gap, local moments and mass enhancement, from its d electrons' repulsion", "method": {"name": "DFT+DMFT, starting from the crystal as relaxed in r²SCAN+rVV10", "program": "Quantum ESPRESSO 7.5", "settings": {"double_counting": "fixed", "kelvin": 600, "anion_u": true}, "in_general": "Dynamical mean-field theory solves open d shells' density–density repulsion by quantum Monte Carlo, without magnetic order, spin–orbit coupling or correlations between atoms. It starts from DFT, with a fixed U lowering anions' p levels. U is from linear response (±0.5 eV), and J 70% of the atom's. Gaps are mostly within 1 eV of measurement (Fe₂O₃'s is nearly doubled), γ within about threefold. Some Mott insulators stay metallic. Its bands are r²SCAN's, or PBEsol's if that loop fails, lets a d count run away or loses a high spin. In our tests its gaps on r²SCAN's and PBEsol's bands differed by up to about 0.8 eV, either way. On r²SCAN's its γ was lower in 9 of 10 metals, typically by 15%, and so further below measurement in 8. On r²SCAN's bands over a third of the high-spin oxides of Mn, Fe and Co didn't settle, and so got no values. On PBEsol's, the fluoride MnF₂'s gap is 2 to 4 eV too narrow. Quantum ESPRESSO gives the bands and U. TRIQS gives the orbitals and lattice sums, and w2dynamics the Monte Carlo, which TRIQS repeats. Our own scripts run the loop, fit the self-energy, and derive gaps, masses and γ."}, "notes": ["Its times may leave out other runs that it had begun."], "structure": {"cell": {"a": 12.758, "b": 7.512, "c": 12.707, "beta": 109.69}, "sites": [["Ag", "4a", 0, 0.0906, 0], ["Ag", "4a", 0.2044, 0.2883, 0.6659], ["In", "4a", 0.0231, 0.4051, 0.3102], ["In", "4a", 0.3406, 0.0632, 0.0084], ["Ge", "4a", 0.2747, 0.2364, 0.2502], ["Se", "4a", 0.0135, 0.2612, 0.4942], ["Se", "4a", 0.1953, 0.0082, 0.8072], ["Se", "4a", 0.1967, 0.2666, 0.0567], ["Se", "4a", 0.2305, 0.4863, 0.3374], ["Se", "4a", 0.3941, 0.2347, 0.6217], ["Se", "4a", 0.4674, 0.2455, 0.2949]], "relaxed_in": "r²SCAN+rVV10", "starting_structure": "a measured one from the Crystallography Open Database"}, "notes_on_the_results": {"notes": ["In PBEsol without spin, the d shells of Ag1 and Ag2 have under 0.25 states in the nearest 1.5 eV of the filled bands or of the empty ones. That is this method's cut-off, so it finds no open shell to correlate."]}, "run_times": {"this_calculation": ["Quantum ESPRESSO, PBEsol ground state with its orbital projections (22 atoms): 89 s on 16 vCPUs (AMD EPYC)."]}}